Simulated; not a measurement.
{"formula": "TmCo2B2C", "space_group": "I4/mmm", "property": "magnetic moments under pressure", "method": {"name": "r²SCAN, from cells of slightly less and more volume with the shape and atoms relaxed, at 0 K", "program": "our DFT code", "known_error": "In our tests of r²SCAN on three strongly magnetic metals, the net moment's fall with pressure was within 12% of the measured one in two of them, but three times too small in YFe₂, and in 29 crystals whose d ln m/d ln V was 1 or more, another meta-GGA found no magnetic order in half, and typically differed by a factor of two in the rest; none of those tests used our PAW files with 4f in the core."}, "notes": ["The remaining notes are on the crystal's structure and ground state.", "Tm is calculated as trivalent, with its 4f electrons held in the core, so their moment and levels are left out. Its PAW file is pslibrary's, regenerated with an added f projector that was set by agreement with VASP.", "r²SCAN puts the magnetic metals Cr, Fe and Co too low in energy beside many of their compounds, so one that has been made can seem unstable, most of all where that element is among its competing phases.", "r²SCAN can give a metal moments that are too large, or that the real one lacks, and can choose the wrong order."], "values": {"log_moment_slope_with_log_volume": 4.39, "hydrostatic_bulk_modulus_GPa": 191}, "structure": {"cell": {"a": 3.442, "c": 10.607}, "sites": [["Tm", "2a", 0, 0, 0], ["Co", "4d", 0, 0.5, 0.25], ["B", "4e", 0, 0, 0.3588], ["C", "2b", 0, 0, 0.5]], "relaxed_in": "r²SCAN", "starting_structure": "a calculated one from the Materials Project"}, "ground_state": {"method": "r²SCAN", "program": "our DFT code", "energy_above_hull_meV_per_atom": 22, "magnetic_order_without_4f_moments": "antiferromagnetic"}, "notes_on_the_results": {"notes": ["With 2% less and more volume (steps of 0.02 in ln V), and the shape and atoms relaxed, in the same magnetic order, the pressure changes by +3.95 and −3.71 GPa, which is a bulk modulus of 191 GPa. Each 1% of volume changes a by 0.30% and c by 0.40%.", "The integral of the spin density's size, which is 0.41 μB per atom, changes by −10.03% when squeezed and by +7.53% when stretched, so d ln m/d ln V is 4.39."]}, "run_times": {"this_property": ["Our DFT code, r²SCAN relaxation in a fixed cell, 5 runs (12 atoms, 726 k-points, spin-polarised): from 17 s to 32 s (both of those: 3 steps) on 16 vCPUs (AMD EPYC), summing to 1.9 min."]}}